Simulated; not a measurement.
{"formula": "BaAl4As2O12", "space_group": "I4/m", "property": "large polarons", "method": {"name": "r²SCAN, by Fröhlich's model and Feynman's solution of it, from the band masses, the Born charges and the vibrations at Γ", "program": "dft", "known_error": "In our tests on six simple semiconductors and halides, the electrons' coupling lay within 20% of the value that follows from measurements in five (listed by Devreese, arXiv:cond-mat/0004497) and was half of it in CuCl (whose measured phonon we took from memory), and holes, edges of d or f bands and compounds of Pb, Bi or Po weren't tested."}, "notes": ["Spin–orbit coupling is left out. Where an edge is made of the levels of As, other than s levels, it can change that carrier's mass severalfold, and the other values change with the mass.", "Masses are in electron masses, at the polar phonons' energy from each band edge, and α is the Fröhlich coupling. The model leaves out short-range forces, which can trap a carrier whatever its α.", "The remaining notes are on the crystal's structure and ground state.", "The gap in r²SCAN is typically 20 to 30% too narrow, by our tests."], "caution": "Some of these results are doubtful; see the notes after them.", "structure": {"cell": {"a": 9.646, "c": 8.463}, "sites": [["Ba", "4e", 0, 0, 0.2157], ["Al", "16i", 0.1499, 0.337, 0.1653], ["As", "8h", 0.1672, 0.6505, 0], ["O", "8h", 0.1565, 0.1989, 0], ["O", "8h", 0.1613, 0.4641, 0], ["O", "16i", 0.0429, 0.6681, 0.1625], ["O", "16i", 0.153, 0.2049, 0.3387]], "relaxed_in": "r²SCAN", "starting_structure": "a guess, made by putting other elements into another crystal's structure, and relaxing or resizing it with learned potentials"}, "values": {"electron_frohlich_coupling": 2.3, "electron_polaron_binding_meV": 171, "electron_polaron_mass_m_e": 0.91, "hole_frohlich_coupling": 4.65, "hole_polaron_binding_meV": 360, "hole_polaron_mass_m_e": 7.9, "mean_longitudinal_polar_phonon_meV": 72}, "ground_state": {"method": "r²SCAN", "program": "dft", "energy_above_hull_meV_per_atom": 0, "magnetic_order": "none"}, "notes_on_the_results": {"notes": ["ε∞ is 3.33 and ε₀ is 10.8, and 1/ε∞ − 1/ε₀, as a mean over directions, is 0.208. The longitudinal polar modes that screen most lie between 16 and 108 meV. One mean stands for them only roughly.", "Electrons, at Γ: the conductivity mass is 0.58, and α uses ⟨√m⟩² = 0.58. Summed over the polar modes, α is 2.30, and with a mean phonon of 72 meV the length √(ħ/2mω) is 9.5 Å. The polaron is bound by 171 meV, and its mass is 0.91.", "Holes, at Γ: the conductivity mass is 2.3, and α uses ⟨√m⟩² = 2.4. Summed over the polar modes, α is 4.65, and with a mean phonon of 72 meV the length √(ħ/2mω) is 4.7 Å. The polaron is bound by 360 meV, and its mass is 7.9. So heavy a carrier, with so short a length, may really be a small polaron, which this model doesn't describe."]}, "run_times": {"this_property": ["r²SCAN DFPT Γ-point phonons, permittivity and Born charges with their ground state (38 atoms, 3×3×3 k-mesh, further k-points of its own for the field's response): 61 s on 16 vCPUs (AMD EPYC).", "r²SCAN single point with band energies (38 atoms, 3×3×3 k-mesh, bands at 49 k-points): 13 s on 16 vCPUs (AMD EPYC).", "Together these used 20 vCPU-minutes."]}}